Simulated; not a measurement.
{"formula": "ZrFe2", "space_group": "P6_3/mmc", "property": "orbital make-up of the electronic states", "method": {"name": "r²SCAN, with Löwdin's projections of the states", "program": "our DFT code", "known_error": "In our tests on 61 crystals, our DFT code and VASP agreed within 0.05 eV on a centre and 1 point on a share nine times in ten, but another choice of orbitals often changes a share by 10 to 60% of itself, and typically moves a centre by 0.1 eV, or by 0.3 for an early metal's d and 0.7 for a metal's p."}, "notes": ["Our DFT code projects the states on free atoms' orbitals, made orthogonal by Löwdin's method, and our own script averages over energy, so counts and shares are approximate.", "A shell's centre is the mean energy of the middle 80% of its filled states, over all its element's atoms, and its marks are the means around their 10% and 90% points. Its count includes its share of the bonds, so a formally empty shell has one too.", "Energies are from the Fermi level, and states are counted down to −12 eV, or −17 for Zr 4d. A shell may have gaps between its marks, so its centre is a mean and needn't be a level. Weight in a distant band can pull a mark far out, and the centre too.", "Densities of states are of both spins, and are converged to about 5%, except beside narrow peaks and in dips. Those at the Fermi level are averaged over about 0.1 eV, so beside a steep edge they take in its tail.", "The rest of the states lies in shells that aren't named, such as most elements' outer s, or in no orbital, as between the atoms. Most metals' empty p shells aren't projected on, so their neighbours' counts and shares take in part of that weight.", "The remaining notes are on the crystal's structure and ground state.", "r²SCAN can give a metal moments that are too large, or that the real one lacks, and can choose the wrong order."], "values": {"filled_shells": {"Zr 4d": {"electrons_per_atom": 3.2, "centre_eV": -2.29, "lower_mark_eV": -4.4, "upper_mark_eV": -0.8}, "Fe 3d": {"electrons_per_atom": 6.7, "centre_eV": -2.57, "lower_mark_eV": -4.2, "upper_mark_eV": -1.0}}, "states_at_the_fermi_level_per_eV_per_atom": 0.61, "mean_states_per_eV_per_atom_in_ranges_from_the_fermi_level": {"−1.5 to 0 eV": 1.12, "−0.3 to 0 eV": 0.49, "0 to 0.3 eV": 0.6, "0 to 1.5 eV": 1.05}, "shares_at_the_fermi_level_percent": {"Fe 3d": 48, "Zr 4d": 31, "the rest": 21}, "states_at_the_fermi_level_per_eV_per_atom_of_its_element": {"Zr 4d": 0.57, "Fe 3d": 0.44}}, "structure": {"cell": {"a": 5.027, "c": 16.43}, "sites": [["Zr", "4e", 0, 0, 0.0946], ["Zr", "4f", "1/3", "2/3", 0.1563], ["Fe", "4f", "1/3", "2/3", 0.6237], ["Fe", "6g", 0.5, 0, 0], ["Fe", "6h", 0.8334, 0.6668, 0.25]], "relaxed_in": "r²SCAN", "starting_structure": "a calculated one from the Materials Project"}, "ground_state": {"method": "r²SCAN", "program": "our DFT code", "energy_above_hull_meV_per_atom": 0, "magnetic_order": "ferrimagnetic"}, "notes_on_the_results": {"notes": ["Within 1.5 eV of the Fermi level the density of states, per eV and atom and averaged over about 0.1 eV, is highest (2.04) at −1.10 eV. It stays above half of that from −2.08 to −0.73 eV, which reaches beyond those 1.5 eV. Within 1.5 eV of the Fermi level it is lowest (0.28) at −0.45 eV."]}, "run_times": {"this_property": ["Our DFT code, r²SCAN single point with density of states (24 atoms, 192 k-points, 900-point k-mesh for the density of states, spin-polarised): 93 s on 16 vCPUs (AMD EPYC)."]}}